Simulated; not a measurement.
{"formula": "Cu3PO4", "space_group": "P-3m1", "property": "Bader charges", "method": {"name": "r²SCAN, with Bader's analysis of the density", "program": "our DFT code", "known_error": "In our tests on over 100 crystals, our DFT code's and VASP's mean charges of an element differed by 0.01 e in the median, and by about 0.3 e at most, in perchlorates, where our DFT code's match a calculation with all the electrons."}, "notes": ["Sites are numbered by element in the order of the structure's list, and are given only where an element's atoms differ by 0.05 e or more.", "A Bader charge is not an oxidation state: in a salt it's usually smaller, and in an alloy it also counts how the atoms share the space.", "Our own script averages the atoms' charges, and gives any maximum of the density on a bond between two like atoms of a non-metal or metalloid to those atoms.", "The remaining notes are on the crystal's structure and ground state.", "r²SCAN binds monovalent Cu in oxides too weakly against divalent Cu and the metal, by about 0.1 eV for each Cu atom in our test against measurement. So it makes Cu₂O unstable against CuO and Cu, though the real one is stable.", "r²SCAN puts Cu's and Ag's filled d levels too high, so such a compound's gap is typically 0.8 to 1.5 eV too narrow, and can close."], "structure": {"cell": {"a": 6.308, "c": 5.272}, "sites": [["Cu", "6i", 0.1332, 0.8668, 0.2343], ["P", "2d", "1/3", "2/3", 0.8077], ["O", "2d", "1/3", "2/3", 0.0991], ["O", "6i", 0.2018, 0.7982, 0.6999]], "relaxed_in": "r²SCAN", "starting_structure": "a calculated one from the Open Quantum Materials Database"}, "values": {"mean_charges_e": {"Cu": 0.7, "P": 3.86, "O": -1.49}, "charges_of_unlike_sites_e": {"O1": -1.53, "O2": -1.48}, "mean_basin_volumes_Å3": {"Cu": 12.0, "P": 2.8, "O": 13.0}}, "ground_state": {"method": "r²SCAN", "program": "our DFT code", "energy_above_hull_meV_per_atom": 98, "magnetic_order": "none"}, "run_times": {"this_property": ["Our DFT code, r²SCAN single point with Bader charges (16 atoms, 243 k-points): 25 s on 4 vCPUs (AMD EPYC)."]}}